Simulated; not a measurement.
{"what": "Modifying a surface, as before an etch: added I, on bare Si(111), with adatoms and rest atoms (2×2)", "coverage": "6 I atoms in the cell, which is 3.9 per nm², or 1/2 for each (1×1) cell of the unreconstructed face", "series": "The coverage changes, through 2, 4, 6, 8, 12, 16 and 18 in the cell.", "method": "Plane-wave PAW DFT in our DFT code, with a smooth cutoff centred on 570 eV, a Γ-centred 3×3 mesh, a dipole correction, and Gaussian smearing of 0.02 eV, extrapolated to zero. Slabs and gases were relaxed in r²SCAN+rVV10. RPBE, rev-vdW-DF2 and HSE06 are single points on the r²SCAN+rVV10 structures and lattice, and of those only rev-vdW-DF2 has dispersion. The cell keeps the untreated lattice, so a modified layer can be strained. Energies have no zero-point, thermal or spin–orbit terms, and none is a barrier. Each slab's energy had a search for lower electronic states, spin-polarised ones included (a lighter one in HSE06). Each gas is the lowest of a few shapes, in each functional's own lowest spin, which needn't be the measured ground state.", "starting_surface": "H₁₂Si₇₅, over 153.5 Å². The slab was cut from the bulk crystal, with 3 bilayers, adatoms on T4 sites and an H-capped back. The lowest bilayer and its H are held. The (2×2) pattern is a model of the real face's larger 7×7 reconstruction.", "search": "Basin hopping with short anneals, on the learned potentials PET-MAD-XS and PET-MAD-S (1.6), which have no spin, tried 6,403 structures, with the added atoms on the surface, in its bonds and beneath it. From the lowest, 200 more were tried on another learned potential. The lowest structures with other added elements were also tried here, first on a learned potential. The surface's own atoms could move, but none was added or lost. A structure didn't count if a molecule had come off, if two like added atoms had bonded, if one lay among the held atoms, or if it stood over 6 Å above the starting top. DFT calculated 20 of them and relaxed 5, with PET-MAD-S choosing the optimiser's steps. The lowest in this cell needn't be the real surface's form, nor one that it can reach.", "known_errors": "This kind's check against measurements passed for structures, and missed for energies and levels. In r²SCAN+rVV10, 25 bond lengths of adatoms on metals, Si and Ge were off by a mean 1.3% (0.03 Å), and the commonest site was right in all 30 layers, though for I on Ni(100) the lowest structure was a rebuilt one, and not the measured overlayer. It overbound H, O, Cl and I on metals by a mean 12% of the bond to the free atom (0.41 eV in 14 cases, against a mark of 8%), and by 28% in the four with a halogen. On those 14, rev-vdW-DF2 erred by 12% and RPBE by 5%. They take the lowest calculated coverage, which can be below the measured one. In r²SCAN+rVV10, eight changes of a work function, ionisation energy or electron affinity were off by a mean 38% (0.51 eV, against a mark of 25%), and 11 of 12 measured signs were right. The largest error was 87% (2.6 eV), for O on diamond, where the search found a rebuilt layer that the real surface needn't have. No binding energy was checked on a semiconductor. Against nine measured enthalpies of reactions among main-group gases, the bare electronic energies were off by a mean 2% (0.16 eV) in r²SCAN+rVV10, 8% in RPBE, 5% in rev-vdW-DF2 and 2% in HSE06. Against four of tungsten's fluorides, which also lack spin–orbit coupling, r²SCAN+rVV10 overbound by a mean 7% (0.9 eV). Removal energies haven't been checked against measurements, and aren't etch rates. They can jump by several eV between coverages, with how well the hole heals. Of about 1,600 whose remaining atoms another calculation also reached, a fifth were over 10% lower with the rest in its lowest known form. RPBE's removal energies can be far below the others'. In one test each on Si, TiN and HfO₂, relaxing the slabs in RPBE at its own volume raised them by 1, 5 and 19% (up to 0.65 eV), which closed under a fifth of that difference. A second search, twice as hard and from another seed, ended over 0.05 eV a cell above or below the first in 3 of 78 plain overlayers, and in 33 of 76 rebuilt layers. Those 33 differed by a median 3% of the mean reaction energy (0.04 eV), and four by over 10%. On the same structures and one k-point, VASP differed from our DFT code by a mean 0.7% in both 173 reaction energies (0.01 eV) and 100 removal energies (0.03 eV). Lower structures can still have been missed. A rebuilt layer's shift of levels depends on the structure that its search ended in, which all the methods share. In 76 such layers a second search moved it by a mean 22% (0.24 eV) in r²SCAN+rVV10, and by up to 2 eV, with a change of sign. It moved 78 plain overlayers' shifts by a mean 4%, and seven of those by 0.05 to 0.5 eV.", "lowest_structure_in_r²SCAN+rVV10": "Back bonds broken in the cell: 6. Added atoms that lie beneath a neighbour: 0. Atoms other than H, N, O, S and halogens that lie over 1.2 Å from the starting places that they best match: 2 Si (up to 3.8 Å). New bonds among the surface's own atoms: 4 Si–Si.", "reaction_energies_eV (negative is downhill)": [{"reaction": "1/2 I₂(g) → I(surface)", "mean_from_the_starting_surface": {"r²SCAN+rVV10": -2.03, "RPBE": -1.58, "rev-vdW-DF2": -1.86, "HSE06": -1.9}, "methods_on_its_sign": "they agree", "mean_from_4_to_6_in_the_cell": {"r²SCAN+rVV10": -1.92, "RPBE": -1.6, "rev-vdW-DF2": -1.79, "HSE06": -1.83}}, {"reaction": "I(g) → I(surface)", "mean_from_the_starting_surface": {"r²SCAN+rVV10": -3.08, "RPBE": -2.58, "rev-vdW-DF2": -2.97, "HSE06": -2.93}, "methods_on_its_sign": "they agree"}, {"reaction": "HI(g) → I(surface) + 1/2 H₂(g)", "mean_from_the_starting_surface": {"r²SCAN+rVV10": -1.99, "RPBE": -1.55, "rev-vdW-DF2": -1.85, "HSE06": -1.82}, "methods_on_its_sign": "they agree"}], "taking_off_an_atom": {"about": "The energy to take one atom of the surface into the gas, alone or with ligands from within 5 Å. PET-MAD-S ranked up to 12 unlike atoms that have enough within that reach, mostly with only their own and the nearest others, and DFT relaxed what the easiest of those left behind. That had no further search, so each value is an upper bound on its reaction's energy in this cell. A lone atom was taken from a modified site. Bonds and moves are net changes, since a like atom can drop into the hole. Only these products were tried.", "from_this_surface": [{"leaves_as": "SiI(g)", "its_unpaired_electrons_in_r²SCAN+rVV10": 1, "energy_eV": {"r²SCAN+rVV10": 4.71, "RPBE": 4.16, "rev-vdW-DF2": 4.68, "HSE06": 4.51}, "methods_on_the_sign": "they agree", "bonds_cut": {"Si–Si": 3}, "its_ligands": "It had 1 of its 1 ligand already.", "atoms_tried": 6, "largest_move_of_the_rest_Å": 0.49}, {"leaves_as": "SiI₂(g)", "its_unpaired_electrons_in_r²SCAN+rVV10": 0, "energy_eV": {"r²SCAN+rVV10": 4.67, "RPBE": 3.76, "rev-vdW-DF2": 4.62, "HSE06": 4.32}, "methods_on_the_sign": "they agree", "bonds_cut": {"Si–Si": 3, "Si–I": 1}, "its_ligands": "It had 1 of its 2 ligands, and took 1 from other atoms.", "atoms_tried": 5, "largest_move_of_the_rest_Å": 0.49}], "from_the_starting_surface": [{"leaves_as": "Si(g)", "its_unpaired_electrons_in_r²SCAN+rVV10": 2, "energy_eV": {"r²SCAN+rVV10": 5.23, "RPBE": 4.85, "rev-vdW-DF2": 5.2, "HSE06": 5.11}, "methods_on_the_sign": "they agree", "bonds_cut": {"Si–Si": 4}, "atoms_tried": 5, "largest_move_of_the_rest_Å": 0.53}]}, "the_modified_layer": {"about": "All in r²SCAN+rVV10, as means over each group. For the surface's own atoms, two numbers are the values before and after the modification. Bonds are judged by distance. A back bond joins two of the starting surface's atoms, other than H and terminal groups, and counts as broken once it's 25% longer or another atom has gone into it. ICOHP (more negative for a stronger covalent bond, and not a bond energy) and the bond order ICOBI come from our DFT code's own, still provisional projection, and compare only between bonds of the same elements. Bader's charges are left out where their basins are in doubt. Löwdin's depend on the projection, and show only trends.", "added_atoms": [{"atoms": "6 I, bonded to 1 Si", "height_over_those_Å": 2.46, "Bader_charge_e": -0.52, "Löwdin_charge_e": -0.07, "I–Si": {"length_Å": 2.47, "ICOHP_eV": -5.38, "ICOBI": 0.93}}], "lowest_and_highest_added_atom_over_the_starting_top_Å": [1.35, 2.72], "mean_distance_to_the_nearest_like_added_atom_Å": {"I": 4.41}, "the_surface's_atoms": [{"atoms": "6 Si, bonded to 1 I of the added atoms", "rise_Å": 0.11, "Bader_charge_e": [0.08, 0.48], "change_of_Löwdin_charge_e": 0.14, "back_bonds_an_atom": {"before": 3.8, "kept": 2.5, "broken": 1.3, "new": {"Si": 0.7}}, "kept_back_bonds": {"to": "Si", "length_Å": [2.413, 2.415], "ICOHP_eV": [-4.73, -4.81], "ICOBI": [0.856, 0.835]}}], "broken_back_bonds_in_the_cell": 6}, "levels_eV": {"about": "The edges are the highest filled and lowest empty levels on the mesh, from the vacuum over the top face. The whole slab's are often states of its untreated back, so the upper half's take only levels with a third or more of their weight above about the starting slab's middle, and can jump by 1 eV or more as a level crosses that share. They are a thin slab's, which may be surface states, and aren't the bulk's ionisation energy or electron affinity.", "edges": {"r²SCAN+rVV10": {"before": {"whole_slab": [-5.07, -4.35], "upper_half": [-5.07, -4.35]}, "after": {"whole_slab": [-5.43, -4.24], "upper_half": [-5.43, -4.24]}}, "HSE06": {"before": {"whole_slab": [-5.21, -4.15], "upper_half": [-5.21, -4.15]}, "after": {"whole_slab": [-5.7, -4.1], "upper_half": [-5.7, -4.1]}}}, "rise_of_the_vacuum_level_over_the_held_atoms'_potential": {"r²SCAN+rVV10": 0.24, "RPBE": 0.25, "rev-vdW-DF2": 0.26, "HSE06": 0.34}}, "other_structures": {"others_that_r²SCAN+rVV10_relaxed_to_within_0.01_to_0.2_eV_a_cell": 0, "some_with_other_sites_or_bonds (which needn't be the next lowest)": [{"r²SCAN+rVV10_energy_above_this_one_eV_a_cell": 0.25, "added_atoms": "6 I bonded to 1 Si. Broken bonds of the surface's own: 0."}]}, "structure": {"about": "Relaxed in r²SCAN+rVV10, in Cartesian Å, and without its 60 deepest atoms.", "cell": [[13.315, 0.0, 0.0], [-6.657, 11.531, 0.0], [0.0, 0.0, 29.0]], "added": ["I -2.33 7.69 14.45", "I 7.83 1.83 14.45", "I 1.17 2.03 14.45", "I 5.69 5.53 13.08", "I 5.69 9.85 13.08", "I 1.94 7.69 13.08"], "others": ["Si 7.78 1.90 11.99", "Si -2.25 7.69 11.99", "Si 1.13 1.95 11.99", "Si 5.57 5.73 10.61", "Si 5.57 9.65 10.61", "Si 2.18 7.69 10.61", "Si 2.12 3.67 10.57", "Si 8.78 0.18 10.57", "Si -4.23 7.69 10.57", "Si -1.27 9.41 10.56", "Si -1.27 5.97 10.56", "Si 5.81 1.88 10.56", "Si -0.85 1.97 10.56", "Si 8.79 3.60 10.56", "Si 2.13 0.24 10.56", "Si 4.44 0.00 9.99", "Si -2.22 3.85 9.99", "Si 4.45 3.76 9.92", "Si 1.03 5.74 9.92", "Si -5.48 9.67 9.92", "Si 11.11 0.09 9.92", "Si 1.03 9.64 9.92", "Si 7.84 5.71 9.92", "Si 4.44 7.69 9.89", "Si 7.79 1.89 9.31", "Si 1.13 1.96 9.31", "Si -2.25 7.69 9.31"]}, "run_times": ["r²SCAN+rVV10 relaxation of the starting surface in our DFT code, with other functionals' single points (87 atoms): 509 s on 16 vCPUs (AMD EPYC).", "r²SCAN+rVV10 relaxations of a gas in our DFT code, with other functionals' single points, 7 runs (1 to 3 atoms): 29 to 745 s each on 8 vCPUs (AMD EPYC).", "r²SCAN+rVV10 relaxations with the treatment undone, in our DFT code (87 atoms): 281 s on 16 vCPUs (AMD EPYC 9755).", "r²SCAN+rVV10 relaxations of the surfaces that products leave behind, in our DFT code, with other functionals' single points, 2 runs (86 to 90 atoms): 1,273 to 6,494 s each on 16 vCPUs (AMD EPYC, Intel Xeon).", "HSE06 single points in our DFT code, from r²SCAN+rVV10's states, 2 runs (87 to 93 atoms): 68 to 102 s each on one H100.", "basin hopping on the learned potentials PET-MAD-XS and PET-MAD-S (1.6), 2 runs (93 atoms): 961 to 980 s each on 16 vCPUs (AMD EPYC).", "random changes to structures, with no calculation: 6 s on 4 vCPUs (AMD EPYC).", "relaxations with a learned potential, and not DFT, 4 runs (93 atoms): 1 to 7 s each on one shared H100.", "r²SCAN+rVV10 relaxations of a coverage's candidates in our DFT code, with other functionals' single points (93 atoms): 1,968 s on 16 vCPUs (AMD EPYC).", "a look for atoms to remove, on the learned potential PET-MAD-S (1.6): 65 s on 16 vCPUs (AMD EPYC 9755)."]}